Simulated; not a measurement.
{"formula": "NaSmP2S6", "space_group": "P2_1/c", "property": "relaxed structure and ground state", "method": {"name": "AM05", "program": "VASP 6.6.1", "in_general": "The crystal is relaxed with density functional theory in VASP, a plane-wave PAW code, using AM05, a GGA functional, with spin. DFT starts from a learned potential's guess (PET-MAD or PET-OMat) where that lies near the starting structure, and from the starting structure too where the guess goes far. A few collinear magnetic orders are tried wherever a moment survives, and the relaxation keeps the starting symmetry unless such an order lowers it. All this is at 0 K, for perfectly ordered crystals, without zero-point energy, spin–orbit coupling, a Hubbard U or long-range dispersion forces. VASP gives the energies, forces and stresses, and our own optimiser moves the atoms and the cell, with the stress corrected for the finite cutoff.", "caveats": ["Sm's empty 4f level may really lie below the conduction band, and narrow the gap.", "Holding 4f in the core can leave false steps in formation energy against La and Lu, which keep it in the valence. We haven't measured them in AM05. A frozen 4f shell overstates the lanthanides' contraction. In our r²SCAN tests against measured cells, insulators' volumes were typically 2% too large with Pr or Nd and 1 to 2% too small with Dy to Tm, against 0.5% too large with Y, La or Lu.", "Our PAW files hold the 4f electrons of Sm in the core, as those of a trivalent ion, so its 4f moments and levels are left out unless a method treats that shell by name."]}, "notes": ["Sm is calculated as trivalent, with its 4f electrons held in the core, so their moment and levels are left out."], "structure": {"cell": {"a": 11.898, "b": 7.362, "c": 11.032, "beta": 112.85}, "sites": [["Na", "4e", 0.1474, 0.1092, 0.3642], ["Sm", "4e", 0.3475, 0.6094, 0.5846], ["P", "4e", 0.2003, 0.6167, 0.2409], ["P", "4e", 0.3297, 0.1009, 0.7451], ["S", "4e", 0.1024, 0.5089, 0.3356], ["S", "4e", 0.1257, 0.7005, 0.0527], ["S", "4e", 0.2235, 0.2069, 0.1233], ["S", "4e", 0.3124, 0.6837, 0.8488], ["S", "4e", 0.4117, 0.1855, 0.9347], ["S", "4e", 0.4526, 0.5264, 0.186]], "relaxed_in": "AM05", "starting_structure": "a measured one from the Crystallography Open Database", "before_relaxation": {"space_group": "P2_1/c", "cell": {"a": 11.579, "b": 7.299, "c": 11.072, "beta": 111.3}, "sites": [["Na", "4e", 0.1397, 0.109, 0.3791], ["Sm", "4e", 0.3461, 0.6099, 0.5906], ["P", "4e", 0.1927, 0.6145, 0.2493], ["P", "4e", 0.3232, 0.1036, 0.7495], ["S", "4e", 0.0879, 0.5068, 0.3385], ["S", "4e", 0.1191, 0.7004, 0.0651], ["S", "4e", 0.216, 0.2029, 0.1333], ["S", "4e", 0.307, 0.6853, 0.8547], ["S", "4e", 0.407, 0.1877, 0.9356], ["S", "4e", 0.4491, 0.5197, 0.1857]]}}, "values": {"volume_Å3_per_atom": 22.26, "density_g_per_cm3": 3.19, "band_gap_eV": 2.77, "least_direct_gap_eV": 2.86, "magnetic_order_without_4f_moments": "none"}, "measured": ["Measured at an unlisted temperature: a = 11.579 Å, b = 7.299 Å, c = 11.072 Å and β = 111.30° (Goh et al., Journal of Solid State Chemistry 160, 195, 2001; COD 1526110). The relaxed volume is 2.1% larger. In the measured cell, the relaxed fractional coordinates put every atom within 0.22 Å of its measured place."], "notes_on_the_results": {"notes": ["Relaxed NaSmP₂S₆: space group P2_1/c, 40 atoms in the primitive cell, 22.26 Å³ per atom, 3.19 g/cm³", "Neighbours: Na has 7 S at 2.96 to 3.30 Å [1 more S at 3.76 Å]. Sm has 9 S at 2.88 to 3.22 Å. P1 and P2 have 3 S at 2.01 to 2.04 Å and 1 P at 2.21 Å. S1 has 1 P at 2.01 Å, 2 Na at 2.99 and 3.02 Å and 1 Sm at 3.22 Å. S2 has 1 P at 2.01 Å, 1 Sm at 2.89 Å and 1 Na at 3.16 Å. S3 has 1 P at 2.02 Å, 1 Sm at 2.88 Å and 2 Na at 2.97 and 3.20 Å. S4 and S5 have 1 P at 2.03 Å, 2 Sm at 2.90 to 3.15 Å and 1 Na at 2.96 to 3.30 Å. S6 has 1 P at 2.04 Å and 2 Sm at 2.90 and 2.99 Å. The shortest Sm–P distance is 3.51 Å and Na–P 3.63 Å.", "Elemental S couldn't be calculated in AM05, so there is no formation energy.", "Holding 4f in the core can leave false steps in formation energy against La and Lu, which keep it in the valence. We haven't measured them in AM05. A frozen 4f shell overstates the lanthanides' contraction. In our r²SCAN tests against measured cells, insulators' volumes were typically 2% too large with Pr or Nd and 1 to 2% too small with Dy to Tm, against 0.5% too large with Y, La or Lu. Sm's empty 4f level may really lie below the conduction band, and narrow the gap.", "Magnetism: no moments survive from a start with parallel spins. Sm's 4f moment is left out, since its 4f electrons are held in the core.", "Band gap (AM05): 2.77 eV, indirect, from a point near k = (0.31, 0.33, −0.41) to a point near k = (0.07, 0, −0.27). The least direct gap is 2.86 eV, at Γ. Here k is in the reciprocal axes of the conventional cell."]}, "run_times": {"this_calculation": ["The learned potential PET-OMat, first guess at the structure, which DFT may not use (40 atoms): 16 s on 4 vCPUs (AMD EPYC).", "VASP, AM05 single point, 2 runs (40 atoms): 1.8 min (9 k-points, spin-polarised, light settings) and 2.0 min (24 k-points) on 32 vCPUs (AMD EPYC).", "The learned potential PET-OMat, finite-difference Hessian to precondition DFT's relaxation (40 atoms): 16 s on 4 vCPUs (AMD EPYC).", "VASP, AM05 relaxation (40 atoms, 9 k-points, 6 steps): 11 min on 32 vCPUs (AMD EPYC).", "VASP, AM05 single point with band energies (40 atoms, 12 k-points, bands at 132 k-points): 12 min on 32 vCPUs (Intel Xeon).", "Together these used 14 vCPU-hours."]}}